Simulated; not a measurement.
{"formula": "Nd3Os", "space_group": "Pnma", "property": "Bader charges", "method": {"name": "r²SCAN, with Bader's analysis of the density", "program": "our DFT code", "known_error": "In our tests on ten compounds of lanthanides with 4f in the core, our DFT code's charge on the lanthanide was 0.03 to 0.08 e higher than VASP's, and no other element's differed by more."}, "notes": ["Sites are numbered by element in the order of the structure's list, and are given only where an element's atoms differ by 0.05 e or more.", "A Bader charge is not an oxidation state: in a salt it's usually smaller, and in an alloy it also counts how the atoms share the space.", "Our own script averages the atoms' charges, and gives any maximum of the density on a bond between two like atoms of a non-metal or metalloid to those atoms.", "Electrons between the atoms, as in an electride, count as an atom's unless the density has a maximum there.", "The values leave out spin–orbit coupling.", "The remaining notes are on the crystal's structure and ground state.", "Nd is calculated as trivalent, with its 4f electrons held in the core, so their moment and levels are left out. Its PAW file is pslibrary's, regenerated with an added f projector that was set by agreement with VASP.", "The ground state's values with spin–orbit coupling are our DFT code's without it, plus the changes that VASP finds in r²SCAN, since our DFT code can't add it with our PAW files that hold 4f electrons in the core."], "values": {"mean_charges_e": {"Nd": 0.82, "Os": -2.47}, "charges_of_unlike_sites_e": {"Nd1": 0.76, "Nd2": 0.85}, "mean_basin_volumes_Å3": {"Nd": 27.5, "Os": 35.8}}, "structure": {"cell": {"a": 7.474, "b": 9.602, "c": 6.596}, "sites": [["Nd", "4c", 0.047, 0.25, 0.1379], ["Nd", "8d", 0.1732, 0.0669, 0.6726], ["Os", "4c", 0.3887, 0.25, 0.9568]], "relaxed_in": "r²SCAN", "starting_structure": "a calculated one from the Materials Project"}, "ground_state": {"method": "r²SCAN", "program": "our DFT code", "energy_above_hull_meV_per_atom": 0, "magnetic_order_without_4f_moments": "none"}, "run_times": {"this_property": ["Our DFT code, r²SCAN single point with Bader charges (16 atoms, 200 k-points): 30 s on 16 vCPUs (AMD EPYC)."]}}